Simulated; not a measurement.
{"formula": "Sr2ErCu2GaO7", "space_group": "Ima2", "property": "orbital make-up of the electronic states", "method": {"name": "r²SCAN+U (U = 3 eV on Cu), with Löwdin's projections of the states", "program": "our DFT code", "known_error": "In our tests on eleven compounds of Cr to Ni, VASP's U, which acts on other orbitals than our DFT code's, gave the d states 1 to 9 points more of the valence edge, in one made the lowest empty state another band's, and moved the d states' centre up by up to 0.4 eV and the anion's p down by up to 0.6 in the five where those were compared, while another choice of orbitals often changes a share by 10 to 60% of itself."}, "notes": ["Our DFT code projects the states on free atoms' orbitals, made orthogonal by Löwdin's method, and our own script averages over energy, so counts and shares are approximate.", "A shell's centre is the mean energy of the middle 80% of its filled states, over all its element's atoms, and its marks are the means around their 10% and 90% points. Its count includes its share of the bonds, so a formally empty shell has one too.", "What a shell has below the lowest energy that is counted, as in the 2s bands of N, O and F, is left out, so its count can be short.", "Energies are from the valence-band top, and states are counted down to −12 eV, or −17 for Ga 4s. A shell may have gaps between its marks, so its centre is a mean and needn't be a level. Weight in a distant band can pull a mark far out, and the centre too.", "The U lowers the filled states of the shell that it acts on and raises the empty ones, so these figures depend on its size.", "The shares of the highest filled and the lowest empty state are means over any states that are degenerate with them. Those within 0.3 eV can differ, since a flatter band nearby can outweigh that state.", "The rest of the states lies in shells that aren't named, such as most elements' outer s, or in no orbital, as between the atoms. Most metals' empty p shells aren't projected on, so their neighbours' counts and shares take in part of that weight.", "The empty d shell of Sr is projected on for the shares, and not for the counts.", "The d shells of Sr and Er are wide enough to take in part of the neighbours' states, so their weight in the filled states can be too high.", "The remaining notes are on the crystal's structure and ground state.", "Er is calculated as trivalent, with its 4f electrons held in the core, so their moment and levels are left out. Its PAW file is pslibrary's, regenerated with an added f projector that was set by agreement with VASP.", "In our tests on ten oxides and oxychlorides of divalent Cu, the gap in r²SCAN with a U missed measured ones by 0.4 eV on average, and was from 1.0 too narrow to 0.4 too wide.", "r²SCAN+U can choose the wrong magnetic order, or give one to a crystal that really has none."], "caution": "The crystal's structure or ground state is in some doubt; see the notes after the results.", "structure": {"cell": {"a": 22.836, "b": 5.457, "c": 5.367}, "sites": [["Sr", "8c", 0.1504, 0.0152, 0], ["Er", "4a", 0, 0, 0.002], ["Cu", "8c", 0.0714, 0.5007, 0.0038], ["Ga", "4b", 0.25, 0.5701, 0.96], ["O", "4b", 0.25, 0.6166, 0.6098], ["O", "8c", 0.061, 0.2365, 0.2406], ["O", "8c", 0.0633, 0.764, 0.7682], ["O", "8c", 0.1759, 0.0414, 0.5244]], "relaxed_in": "r²SCAN+U (U = 3 eV on Cu)", "starting_structure": "a calculated one from the Materials Project"}, "values": {"filled_shells": {"Er 5d": {"electrons_per_atom": 1.2, "centre_eV": -3.51, "lower_mark_eV": -5.8, "upper_mark_eV": -1.6}, "Cu 3d": {"electrons_per_atom": 9.2, "centre_eV": -3.77, "lower_mark_eV": -5.7, "upper_mark_eV": -1.5}, "Ga 4s": {"electrons_per_atom": 0.5, "centre_eV": -5.62, "lower_mark_eV": -7.5, "upper_mark_eV": -3.6}, "Ga 4p": {"electrons_per_atom": 0.8, "centre_eV": -3.27, "lower_mark_eV": -4.6, "upper_mark_eV": -1.8}, "O 2p": {"electrons_per_atom": 5.1, "centre_eV": -2.53, "lower_mark_eV": -5.4, "upper_mark_eV": -1.0}}, "shares_within_0.3_eV_of_the_valence_band_top_percent": {"O 2p": 70, "Cu 3d": 25, "Er 5d": 1, "the rest": 4}, "shares_within_0.3_eV_of_the_conduction_band_bottom_percent": {"Cu 3d": 67, "O 2p": 19, "Er 5d": 1, "the rest": 13}, "shares_of_the_highest_filled_state_percent": {"O 2p": 73, "Cu 3d": 23, "Er 5d": 1, "the rest": 3}, "shares_of_the_lowest_empty_state_percent": {"Cu 3d": 69, "O 2p": 15, "Er 5d": 1, "the rest": 15}}, "ground_state": {"method": "r²SCAN+U", "program": "our DFT code", "energy_above_hull_meV_per_atom": 2, "magnetic_order_without_4f_moments": "antiferromagnetic"}, "notes_on_the_results": {"notes": ["The remaining notes are on the crystal's structure and ground state.", "The electrons with a U may settle in several states, and this is the lowest that a search found in this cell."]}, "run_times": {"this_property": ["Our DFT code, r²SCAN+U single point with density of states, 2 runs (26 atoms, 5×5×5 k-mesh, 11×11×11 k-mesh for the density of states, spin-polarised): 8.8 to 9.4 min each on 16 vCPUs (AMD EPYC).", "Of these, the runs added for the analysis of the shells (methods run: r²SCAN+U) used 2.5 vCPU-hours.", "Of these, the runs added for the analysis of the band edges (methods run: r²SCAN+U) used 2.3 vCPU-hours.", "A calculation may also rest on runs that weren't added for it."]}}